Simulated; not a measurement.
{"formula": "BaAg2Sn2", "space_group": "C2/m", "property": "orbital make-up of the electronic states", "method": {"name": "r²SCAN, with Löwdin's projections of the states", "program": "our DFT code", "known_error": "In our tests on 61 crystals, our DFT code and VASP agreed within 0.05 eV on a centre and 1 point on a share nine times in ten, but another choice of orbitals often changes a share by 10 to 60% of itself, and typically moves a centre by 0.1 eV, or by 0.3 for an early metal's d and 0.7 for a metal's p."}, "notes": ["Our DFT code projects the states on free atoms' orbitals, made orthogonal by Löwdin's method, and our own script averages over energy, so counts and shares are approximate.", "A shell's centre is the mean energy of the middle 80% of its filled states, over all its element's atoms, and its marks are the means around their 10% and 90% points. Its count includes its share of the bonds, so a formally empty shell has one too.", "Energies are from the Fermi level, and states are counted down to −12 eV, or −17 for Ba 5p, Sn 5s and Sn 5p. A shell may have gaps between its marks, so its centre is a mean and needn't be a level. Weight in a distant band can pull a mark far out, and the centre too.", "Densities of states are of both spins, and are converged to about 5%, except beside narrow peaks and in dips. Those at the Fermi level are averaged over about 0.1 eV, so beside a steep edge they take in its tail.", "The rest of the states lies in shells that aren't named, such as most elements' outer s, or in no orbital, as between the atoms. Most metals' empty p shells aren't projected on, so their neighbours' counts and shares take in part of that weight.", "The empty d shell of Ba is projected on for the shares, and not for the counts.", "The d shell of Ba is wide enough to take in part of the neighbours' states, so its weight at the Fermi level can be too high.", "These states are calculated without spin–orbit coupling, which would split Ba 5p and Sn 5p."], "structure": {"cell": {"a": 6.858, "b": 6.859, "c": 6.676, "beta": 120.55}, "sites": [["Ba", "2a", 0, 0, 0], ["Ag", "4h", 0, 0.2427, 0.5], ["Sn", "4i", 0.3792, 0, 0.7484]], "relaxed_in": "r²SCAN", "starting_structure": "a calculated one from the Alexandria database"}, "values": {"filled_shells": {"Ba 5p": {"electrons_per_atom": 6.0, "centre_eV": -13.67, "lower_mark_eV": -13.8, "upper_mark_eV": -13.4}, "Ag 4d": {"electrons_per_atom": 9.8, "centre_eV": -4.91, "lower_mark_eV": -5.5, "upper_mark_eV": -4.2}, "Sn 5s": {"electrons_per_atom": 1.6, "centre_eV": -7.3, "lower_mark_eV": -8.8, "upper_mark_eV": -2.5}, "Sn 5p": {"electrons_per_atom": 3.3, "centre_eV": -2.24, "lower_mark_eV": -5.8, "upper_mark_eV": -0.5}}, "states_at_the_fermi_level_per_eV_per_atom": 0.35, "mean_states_per_eV_per_atom_in_ranges_from_the_fermi_level": {"−1.5 to 0 eV": 0.53, "−0.3 to 0 eV": 0.37, "0 to 0.3 eV": 0.36, "0 to 1.5 eV": 0.26}, "shares_at_the_fermi_level_percent": {"Sn 5p": 58, "Ba 5d": 22, "Ag 4d": 7, "Sn 5s": 5, "the rest": 9}, "states_at_the_fermi_level_per_eV_per_atom_of_its_element": {"Ba 5d": 0.38, "Ag 4d": 0.064, "Sn 5s": 0.041, "Sn 5p": 0.51}}, "ground_state": {"method": "r²SCAN", "program": "our DFT code", "energy_above_hull_meV_per_atom": 0, "magnetic_order": "none"}, "notes_on_the_results": {"notes": ["Within 1.5 eV of the Fermi level the density of states, per eV and atom and averaged over about 0.1 eV, is highest (0.76) at −0.85 eV. It stays above half of that from −1.38 to −0.18 eV. Within 1.5 eV of the Fermi level it is lowest (0.15) at +1.15 eV."]}, "run_times": {"this_property": ["Our DFT code, r²SCAN single point with density of states, 2 runs (5 atoms, 384 k-points, 2,700-point k-mesh for the density of states): 23 s each on 16 vCPUs (AMD EPYC).", "Of these, the runs added for the analysis of the shells (methods run: r²SCAN) used 6.1 vCPU-minutes.", "Of these, the runs added for the analysis of the Fermi level (methods run: r²SCAN) used 6.1 vCPU-minutes.", "A calculation may also rest on runs that weren't added for it."]}}